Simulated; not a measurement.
{"series": "recombinative desorption, as a guest atom changes (reaction: H* + H* → H₂(g); crystal: Si; face: (001)-2×1; cover of the other sites: none; at the two atoms of one dimer (Si–H and Si–H))", "what_changes": "a guest atom", "about": "These values are gathered from the members' own records, and the series may have further members that aren't given here. A pair of members is compared in the methods that have both. The methods disagree on it if two put it in opposite orders, each by more than any stated margin, and it's otherwise too close to tell if one is within that margin. Signs are counted likewise. A percentage is null where the mean size is within the margin. Agreement between methods doesn't show that they're right.", "quantities": [{"quantity": "the barrier from the lowest earlier minimum on the surface to the saddle, in eV", "methods_and_checks": ["Plane-wave PAW DFT on slabs in the DFT code, with no zero-point terms. A learned potential proposed the structures, r²SCAN+rVV10 converged them, and any other method is a single point on those. This sort of step missed our check against measurements. Against 6 measured barriers to the desorption of H₂ from Si, Ge and diamond, and of HCl and HBr from Ge, with zero-point terms added and the lowest of our mechanisms for each, r²SCAN+rVV10 was off by 0.33 eV on average (15% of their mean size), and too high in 4. On the same structures the error was 0.34 eV (15%) in HSE06-D3(BJ), 0.43 eV (19%) in rev-vdW-DF2, 0.49 eV (21%) in RPBE. Of 8 differences over 0.3 eV between those cases, r²SCAN+rVV10 had the right sign in 8, and was off by 0.63 eV (39%) on average. Most of the references rest on desorption peaks with an assumed prefactor, and are uncertain by about 15%. The largest misses, on diamond, are each for one mechanism. RPBE has no dispersion term, so can put a state that dispersion binds, as it does a large adsorbed molecule, far too high. The methods' agreement is therefore also counted without it."], "members": [{"member": "none", "r²SCAN+rVV10": 2.47, "HSE06-D3(BJ)": 2.43, "rev-vdW-DF2": 2.32, "RPBE": 2.33}, {"member": "with one As atom in the nearest like top site that isn't bonded to the site", "r²SCAN+rVV10": 2.58, "HSE06-D3(BJ)": 2.54, "rev-vdW-DF2": 2.41, "RPBE": 2.43}, {"member": "with one As atom just under the site", "r²SCAN+rVV10": 2.64, "HSE06-D3(BJ)": 2.6, "rev-vdW-DF2": 2.45, "RPBE": 2.47}, {"member": "with one C atom in the nearest like top site that isn't bonded to the site", "r²SCAN+rVV10": 2.47, "HSE06-D3(BJ)": 2.43, "rev-vdW-DF2": 2.31, "RPBE": 2.32}, {"member": "with one C atom just under the site", "note": "Its own record lists a doubt.", "r²SCAN+rVV10": 2.62, "HSE06-D3(BJ)": 2.6, "rev-vdW-DF2": 2.47, "RPBE": 2.5}, {"member": "with one Ga atom in the nearest like top site that isn't bonded to the site", "r²SCAN+rVV10": 2.57, "HSE06-D3(BJ)": 2.53, "rev-vdW-DF2": 2.4, "RPBE": 2.41}, {"member": "with one Ga atom just under the site", "r²SCAN+rVV10": 2.53, "HSE06-D3(BJ)": 2.51, "rev-vdW-DF2": 2.36, "RPBE": 2.36}, {"member": "with one Ge atom in the nearest like top site that isn't bonded to the site", "r²SCAN+rVV10": 2.46, "HSE06-D3(BJ)": 2.43, "rev-vdW-DF2": 2.31, "RPBE": 2.31}, {"member": "with one Ge atom just under the site", "r²SCAN+rVV10": 2.48, "HSE06-D3(BJ)": 2.44, "rev-vdW-DF2": 2.32, "RPBE": 2.33}, {"member": "with one P atom in the nearest like top site that isn't bonded to the site", "r²SCAN+rVV10": 2.57, "HSE06-D3(BJ)": 2.53, "rev-vdW-DF2": 2.41, "RPBE": 2.43}, {"member": "with one P atom just under the site", "r²SCAN+rVV10": 2.65, "HSE06-D3(BJ)": 2.61, "rev-vdW-DF2": 2.46, "RPBE": 2.47}, {"member": "with one Sb atom in the nearest like top site that isn't bonded to the site", "note": "Its own record lists a doubt. ", "r²SCAN+rVV10": 2.59, "HSE06-D3(BJ)": 2.54, "rev-vdW-DF2": 2.42, "RPBE": 2.43}, {"member": "with one Sb atom just under the site", "note": "Its own record lists a doubt.", "r²SCAN+rVV10": 2.6, "HSE06-D3(BJ)": 2.57, "rev-vdW-DF2": 2.44, "RPBE": 2.45}, {"member": "with one Sn atom in the nearest like top site that isn't bonded to the site", "r²SCAN+rVV10": 2.45, "HSE06-D3(BJ)": 2.41, "rev-vdW-DF2": 2.3, "RPBE": 2.31}, {"member": "with one Sn atom just under the site", "r²SCAN+rVV10": 2.49, "HSE06-D3(BJ)": 2.44, "rev-vdW-DF2": 2.32, "RPBE": 2.33}], "agreement": {"margin": 0.03, "all methods but RPBE": {"on_each_member's_sign": {"agree": 15, "disagree": 0}, "on_each_pair's_order": {"agree": 68, "disagree": 0, "too_close_to_tell": 37}}, "all methods": {"on_each_member's_sign": {"agree": 15, "disagree": 0}, "on_each_pair's_order": {"agree": 65, "disagree": 0, "too_close_to_tell": 40}}, "HSE06-D3(BJ) against r²SCAN+rVV10": {"on_each_member's_sign": {"agree": 15, "disagree": 0}, "on_each_pair's_order": {"agree": 70, "disagree": 0, "too_close_to_tell": 35}, "mean_difference": -0.0373, "mean_absolute_difference_as_percent_of_the_mean_size": 1.5, "mean_absolute_difference_in_changes_between_members_as_percent_of_their_mean_size": 11.2}, "rev-vdW-DF2 against r²SCAN+rVV10": {"on_each_member's_sign": {"agree": 15, "disagree": 0}, "on_each_pair's_order": {"agree": 72, "disagree": 0, "too_close_to_tell": 33}, "mean_difference": -0.165, "mean_absolute_difference_as_percent_of_the_mean_size": 6.5, "mean_absolute_difference_in_changes_between_members_as_percent_of_their_mean_size": 17.7}, "RPBE against r²SCAN+rVV10": {"on_each_member's_sign": {"agree": 15, "disagree": 0}, "on_each_pair's_order": {"agree": 70, "disagree": 0, "too_close_to_tell": 35}, "mean_difference": -0.153, "mean_absolute_difference_as_percent_of_the_mean_size": 6.0, "mean_absolute_difference_in_changes_between_members_as_percent_of_their_mean_size": 20.5}}}, {"quantity": "the largest rise on the whole way from the reactants to the products, any desorption included, in eV", "methods_and_checks": ["Plane-wave PAW DFT on slabs in the DFT code, with no zero-point terms. A learned potential proposed the structures, r²SCAN+rVV10 converged them, and any other method is a single point on those. This sort of step missed our check against measurements. Against 6 measured barriers to the desorption of H₂ from Si, Ge and diamond, and of HCl and HBr from Ge, with zero-point terms added and the lowest of our mechanisms for each, r²SCAN+rVV10 was off by 0.33 eV on average (15% of their mean size), and too high in 4. On the same structures the error was 0.34 eV (15%) in HSE06-D3(BJ), 0.43 eV (19%) in rev-vdW-DF2, 0.49 eV (21%) in RPBE. Of 8 differences over 0.3 eV between those cases, r²SCAN+rVV10 had the right sign in 8, and was off by 0.63 eV (39%) on average. Most of the references rest on desorption peaks with an assumed prefactor, and are uncertain by about 15%. The largest misses, on diamond, are each for one mechanism. RPBE has no dispersion term, so can put a state that dispersion binds, as it does a large adsorbed molecule, far too high. The methods' agreement is therefore also counted without it."], "members": [{"member": "none", "r²SCAN+rVV10": 2.47, "HSE06-D3(BJ)": 2.43, "rev-vdW-DF2": 2.32, "RPBE": 2.33}, {"member": "with one As atom in the nearest like top site that isn't bonded to the site", "r²SCAN+rVV10": 2.58, "HSE06-D3(BJ)": 2.54, "rev-vdW-DF2": 2.41, "RPBE": 2.43}, {"member": "with one As atom just under the site", "r²SCAN+rVV10": 2.64, "HSE06-D3(BJ)": 2.6, "rev-vdW-DF2": 2.45, "RPBE": 2.47}, {"member": "with one C atom in the nearest like top site that isn't bonded to the site", "r²SCAN+rVV10": 2.47, "HSE06-D3(BJ)": 2.43, "rev-vdW-DF2": 2.31, "RPBE": 2.32}, {"member": "with one C atom just under the site", "note": "Its own record lists a doubt.", "r²SCAN+rVV10": 2.62, "HSE06-D3(BJ)": 2.6, "rev-vdW-DF2": 2.47, "RPBE": 2.5}, {"member": "with one Ga atom in the nearest like top site that isn't bonded to the site", "r²SCAN+rVV10": 2.57, "HSE06-D3(BJ)": 2.53, "rev-vdW-DF2": 2.4, "RPBE": 2.41}, {"member": "with one Ga atom just under the site", "r²SCAN+rVV10": 2.53, "HSE06-D3(BJ)": 2.51, "rev-vdW-DF2": 2.36, "RPBE": 2.36}, {"member": "with one Ge atom in the nearest like top site that isn't bonded to the site", "r²SCAN+rVV10": 2.46, "HSE06-D3(BJ)": 2.43, "rev-vdW-DF2": 2.31, "RPBE": 2.31}, {"member": "with one Ge atom just under the site", "r²SCAN+rVV10": 2.48, "HSE06-D3(BJ)": 2.44, "rev-vdW-DF2": 2.32, "RPBE": 2.33}, {"member": "with one P atom in the nearest like top site that isn't bonded to the site", "r²SCAN+rVV10": 2.57, "HSE06-D3(BJ)": 2.53, "rev-vdW-DF2": 2.41, "RPBE": 2.43}, {"member": "with one P atom just under the site", "r²SCAN+rVV10": 2.65, "HSE06-D3(BJ)": 2.61, "rev-vdW-DF2": 2.46, "RPBE": 2.47}, {"member": "with one Sb atom in the nearest like top site that isn't bonded to the site", "note": "Its own record lists a doubt. ", "r²SCAN+rVV10": 2.59, "HSE06-D3(BJ)": 2.54, "rev-vdW-DF2": 2.42, "RPBE": 2.43}, {"member": "with one Sb atom just under the site", "note": "Its own record lists a doubt.", "r²SCAN+rVV10": 2.6, "HSE06-D3(BJ)": 2.57, "rev-vdW-DF2": 2.44, "RPBE": 2.45}, {"member": "with one Sn atom in the nearest like top site that isn't bonded to the site", "r²SCAN+rVV10": 2.45, "HSE06-D3(BJ)": 2.41, "rev-vdW-DF2": 2.3, "RPBE": 2.31}, {"member": "with one Sn atom just under the site", "r²SCAN+rVV10": 2.49, "HSE06-D3(BJ)": 2.44, "rev-vdW-DF2": 2.32, "RPBE": 2.33}], "agreement": {"margin": 0.03, "all methods but RPBE": {"on_each_member's_sign": {"agree": 15, "disagree": 0}, "on_each_pair's_order": {"agree": 68, "disagree": 0, "too_close_to_tell": 37}}, "all methods": {"on_each_member's_sign": {"agree": 15, "disagree": 0}, "on_each_pair's_order": {"agree": 65, "disagree": 0, "too_close_to_tell": 40}}, "HSE06-D3(BJ) against r²SCAN+rVV10": {"on_each_member's_sign": {"agree": 15, "disagree": 0}, "on_each_pair's_order": {"agree": 70, "disagree": 0, "too_close_to_tell": 35}, "mean_difference": -0.0373, "mean_absolute_difference_as_percent_of_the_mean_size": 1.5, "mean_absolute_difference_in_changes_between_members_as_percent_of_their_mean_size": 11.2}, "rev-vdW-DF2 against r²SCAN+rVV10": {"on_each_member's_sign": {"agree": 15, "disagree": 0}, "on_each_pair's_order": {"agree": 72, "disagree": 0, "too_close_to_tell": 33}, "mean_difference": -0.165, "mean_absolute_difference_as_percent_of_the_mean_size": 6.5, "mean_absolute_difference_in_changes_between_members_as_percent_of_their_mean_size": 17.7}, "RPBE against r²SCAN+rVV10": {"on_each_member's_sign": {"agree": 15, "disagree": 0}, "on_each_pair's_order": {"agree": 70, "disagree": 0, "too_close_to_tell": 35}, "mean_difference": -0.153, "mean_absolute_difference_as_percent_of_the_mean_size": 6.0, "mean_absolute_difference_in_changes_between_members_as_percent_of_their_mean_size": 20.5}}}, {"quantity": "the reaction energy, in eV", "methods_and_checks": ["Plane-wave PAW DFT on slabs in the DFT code, with no zero-point terms. A learned potential proposed the structures, r²SCAN+rVV10 converged them, and any other method is a single point on those. This sort of step missed our check against measurements. Against 6 measured barriers to the desorption of H₂ from Si, Ge and diamond, and of HCl and HBr from Ge, with zero-point terms added and the lowest of our mechanisms for each, r²SCAN+rVV10 was off by 0.33 eV on average (15% of their mean size), and too high in 4. On the same structures the error was 0.34 eV (15%) in HSE06-D3(BJ), 0.43 eV (19%) in rev-vdW-DF2, 0.49 eV (21%) in RPBE. Of 8 differences over 0.3 eV between those cases, r²SCAN+rVV10 had the right sign in 8, and was off by 0.63 eV (39%) on average. Most of the references rest on desorption peaks with an assumed prefactor, and are uncertain by about 15%. The largest misses, on diamond, are each for one mechanism. RPBE has no dispersion term, so can put a state that dispersion binds, as it does a large adsorbed molecule, far too high. The methods' agreement is therefore also counted without it."], "members": [{"member": "none", "r²SCAN+rVV10": 2.1, "HSE06-D3(BJ)": 2.04, "rev-vdW-DF2": 1.82, "RPBE": 1.68}, {"member": "with one As atom in the nearest like top site that isn't bonded to the site", "r²SCAN+rVV10": 2.14, "HSE06-D3(BJ)": 2.1, "rev-vdW-DF2": 1.87, "RPBE": 1.74}, {"member": "with one As atom just under the site", "note": "The program warned of one of its states in HSE06-D3(BJ).", "r²SCAN+rVV10": 2.14, "HSE06-D3(BJ)": 2.13, "rev-vdW-DF2": 1.82, "RPBE": 1.69}, {"member": "with one C atom in the nearest like top site that isn't bonded to the site", "r²SCAN+rVV10": 2.13, "HSE06-D3(BJ)": 2.07, "rev-vdW-DF2": 1.86, "RPBE": 1.73}, {"member": "with one C atom just under the site", "note": "Its own record lists a doubt.", "r²SCAN+rVV10": 2.25, "HSE06-D3(BJ)": 2.28, "rev-vdW-DF2": 1.99, "RPBE": 1.86}, {"member": "with one Ga atom in the nearest like top site that isn't bonded to the site", "r²SCAN+rVV10": 2.1, "HSE06-D3(BJ)": 2.06, "rev-vdW-DF2": 1.82, "RPBE": 1.69}, {"member": "with one Ga atom just under the site", "r²SCAN+rVV10": 2.05, "HSE06-D3(BJ)": 2.05, "rev-vdW-DF2": 1.78, "RPBE": 1.63}, {"member": "with one Ge atom in the nearest like top site that isn't bonded to the site", "r²SCAN+rVV10": 2.07, "HSE06-D3(BJ)": 2.02, "rev-vdW-DF2": 1.79, "RPBE": 1.65}, {"member": "with one Ge atom just under the site", "r²SCAN+rVV10": 2.08, "HSE06-D3(BJ)": 2.02, "rev-vdW-DF2": 1.8, "RPBE": 1.65}, {"member": "with one P atom in the nearest like top site that isn't bonded to the site", "r²SCAN+rVV10": 2.13, "HSE06-D3(BJ)": 2.1, "rev-vdW-DF2": 1.87, "RPBE": 1.74}, {"member": "with one P atom just under the site", "note": "The program warned of one of its states in HSE06-D3(BJ).", "r²SCAN+rVV10": 2.15, "HSE06-D3(BJ)": 2.15, "rev-vdW-DF2": 1.83, "RPBE": 1.69}, {"member": "with one Sb atom in the nearest like top site that isn't bonded to the site", "note": "Its own record lists a doubt.", "r²SCAN+rVV10": 2.13, "HSE06-D3(BJ)": 2.1, "rev-vdW-DF2": 1.86, "RPBE": 1.72}, {"member": "with one Sb atom just under the site", "note": "Its own record lists a doubt.", "r²SCAN+rVV10": 2.13, "HSE06-D3(BJ)": 2.12, "rev-vdW-DF2": 1.85, "RPBE": 1.72}, {"member": "with one Sn atom in the nearest like top site that isn't bonded to the site", "r²SCAN+rVV10": 2.03, "HSE06-D3(BJ)": 1.98, "rev-vdW-DF2": 1.77, "RPBE": 1.62}, {"member": "with one Sn atom just under the site", "r²SCAN+rVV10": 2.07, "HSE06-D3(BJ)": 2.01, "rev-vdW-DF2": 1.78, "RPBE": 1.65}], "agreement": {"margin": 0.03, "all methods but RPBE": {"on_each_member's_sign": {"agree": 15, "disagree": 0}, "on_each_pair's_order": {"agree": 49, "disagree": 3, "too_close_to_tell": 53}}, "all methods": {"on_each_member's_sign": {"agree": 15, "disagree": 0}, "on_each_pair's_order": {"agree": 49, "disagree": 4, "too_close_to_tell": 52}}, "HSE06-D3(BJ) against r²SCAN+rVV10": {"on_each_member's_sign": {"agree": 15, "disagree": 0}, "on_each_pair's_order": {"agree": 58, "disagree": 0, "too_close_to_tell": 47}, "mean_difference": -0.0313, "mean_absolute_difference_as_percent_of_the_mean_size": 1.7, "mean_absolute_difference_in_changes_between_members_as_percent_of_their_mean_size": 55.1}, "rev-vdW-DF2 against r²SCAN+rVV10": {"on_each_member's_sign": {"agree": 15, "disagree": 0}, "on_each_pair's_order": {"agree": 52, "disagree": 0, "too_close_to_tell": 53}, "mean_difference": -0.279, "mean_absolute_difference_as_percent_of_the_mean_size": 13.2, "mean_absolute_difference_in_changes_between_members_as_percent_of_their_mean_size": 34.2}, "RPBE against r²SCAN+rVV10": {"on_each_member's_sign": {"agree": 15, "disagree": 0}, "on_each_pair's_order": {"agree": 55, "disagree": 0, "too_close_to_tell": 50}, "mean_difference": -0.416, "mean_absolute_difference_as_percent_of_the_mean_size": 19.7, "mean_absolute_difference_in_changes_between_members_as_percent_of_their_mean_size": 37.9}}}]}